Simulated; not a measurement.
{"formula": "SrYBi", "space_group": "I4/mmm", "property": "relaxed structure and formation energy", "method": {"name": "r²SCAN+rVV10", "program": "dft"}, "notes": ["A learned potential took the relaxation's first steps, and DFT finished it. No distortion of lower symmetry was looked for, except any that an order of spins or orbitals brings, so the crystal may be unstable against one.", "The values with spin–orbit coupling rest on a further run, with no atom moved and the spins started along c. All the others leave it out. In our tests on four compounds of Pb, formation energies lay 0.12 eV per atom below measured enthalpies on average without the coupling, and 0.03 below with it.", "The hull is built from a list of measured and predicted phases of these elements, in the same method. Most of those were relaxed by a learned potential and then loosely by DFT, which in a few left the potential's cell as it was.", "In our tests the cohesive energies of 22 transition metals missed by 0.4 eV per atom on average, and a compound carries its elements' errors in proportion.", "Without spin–orbit coupling, which lowers free atoms of Tl, Pb, Bi and Po, the cohesive energy is too high.", "The states at the Fermi level are averaged over about 0.1 eV.", "Our list of phases has no other structure of this formula, so none was compared.", "r²SCAN+rVV10 can give a metal moments that are too large, or that the real one lacks, and can choose the wrong order."], "caution": "Some of these results are doubtful; see the notes after them.", "values": {"formation_energy_eV_per_atom": -0.877, "energy_above_hull_meV_per_atom": 24, "cohesive_energy_eV_per_atom": 3.82, "band_gap_eV": 0.0, "states_at_fermi_level_per_eV_per_atom": 0.54, "unenhanced_sommerfeld_coefficient_mJ_per_K2_per_mol_of_atoms": 1.26, "density_g_per_cm3": 6.17, "volume_Å3_per_atom": 34.56, "magnetic_order": "ferromagnetic", "kind_of_order_is_decided_in_this_method": false, "net_moment_μB_per_formula_unit": 0.75, "formation_energy_with_spin_orbit_eV_per_atom": -0.852, "band_gap_with_spin_orbit_eV": 0.0, "states_at_fermi_level_with_spin_orbit_per_eV_per_atom": 0.53, "dimensions_of_bonding": 3, "is_polar": false, "nearest_neighbours_Å": {"Y–Bi": 3.32, "Sr–Bi": 3.46}, "neighbours": {"Sr": "5 Bi (1 at 3.46 and 4 at 3.52 Å), 4 Y at 3.90 Å and 4 Sr at 4.36 Å", "Y": "4 Bi at 3.32 Å, 4 Y at 3.44 Å and 4 Sr at 3.90 Å", "Bi": "4 Y at 3.32 Å and 5 Sr (1 at 3.46 and 4 at 3.52 Å)"}, "lowest_mixture_of_other_formulas": [{"formula": "Sr5Bi3", "space_group": "P6_3/mcm", "share_of_atoms": 0.533, "formation_energy_eV_per_atom": -1.096, "structure_is_from": "the Materials Project"}, {"formula": "Y5Bi3", "space_group": "Pnma", "share_of_atoms": 0.356, "formation_energy_eV_per_atom": -0.889, "structure_is_from": "the Materials Project"}, {"formula": "Y", "share_of_atoms": 0.111}], "energy_above_that_mixture_meV_per_atom": 24}, "structure": {"cell": {"a": 4.862, "c": 17.541}, "sites": [["Sr", "4e", 0, 0, 0.1735], ["Y", "4c", 0, 0.5, 0], ["Bi", "4e", 0, 0, 0.3707]], "relaxed_in": "r²SCAN+rVV10", "before_relaxation": {"source": "a guess, made by putting other elements into a structure that a learned potential had relaxed, and scaling its cell", "space_group": "I4/mmm", "cell": {"a": 4.823, "c": 18.199}, "sites": [["Sr", "4e", 0, 0, 0.1757], ["Y", "4c", 0, 0.5, 0], ["Bi", "4e", 0, 0, 0.3643]]}}, "notes_on_the_results": {"notes": ["The formation energy is relative to fcc Sr (ferromagnetic in r²SCAN+rVV10, unlike the real metal; the moments lower that metal by about 8 meV per Sr atom), hcp Y (ferromagnetic in r²SCAN+rVV10, unlike the real metal; the moments lower that metal by about 40 meV per Y atom) and rhombohedral Bi.", "The magnetic order is undecided, since the lowest states are too close to rank with confidence."], "on_the_method": {"known_error": "On compounds with a large volume per atom in our tests, it missed measured formation enthalpies by 0.06 eV per atom and volumes by 1.7% on average. Its competing phases and elements may have used any of our builds. Put on one zero, their energies agreed within 0.13 meV per atom in nine of ten, but about one magnetic run in fifty ended in another state."}}, "run_times": {"relaxation_and_ground_state": ["The learned potential PET-MAD, first guess at the structure, which DFT may not use (6 atoms): 9 s on 4 vCPUs (AMD EPYC).", "r²SCAN+rVV10 single point, 9 runs: from 6 s (6 atoms, 147 k-points, light settings) to 21 s (6 atoms, 392 k-points, spin-polarised) on 4 vCPUs (AMD EPYC), summing to 1.8 min.", "r²SCAN+rVV10 single point, 6 runs (spin-polarised): from 9 s (12 atoms, 72 k-points, light settings) to 24 s (24 atoms, 50 k-points, light settings) on 16 vCPUs (AMD EPYC), summing to 98 s.", "r²SCAN+rVV10 relaxation (6 atoms, 243 k-points, spin-polarised, 4 steps): 12 s on 16 vCPUs (AMD EPYC).", "r²SCAN+rVV10 single point (6 atoms, 147 k-points, spin-polarised, light settings): 33 s on 4 vCPUs (AMD EPYC).", "r²SCAN+rVV10 single point with band energies (6 atoms, 392 k-points, bands at 127 k-points, spin-polarised): 17 s on 16 vCPUs (AMD EPYC).", "r²SCAN+rVV10 single point with density of states (6 atoms, 147 k-points, 1,176-point k-mesh for the density of states, spin-polarised): 11 s on 16 vCPUs (AMD EPYC).", "r²SCAN+rVV10+SOC single point with density of states (6 atoms, 147 k-points, 1,176-point k-mesh for the density of states): 24 s on 16 vCPUs (AMD EPYC).", "Together these used 53 vCPU-minutes."]}}